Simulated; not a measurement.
{"material": "amorphous Al₄₀Si₃₀Y₃₀ oxynitride with 12% N", "nominal_atomic_percent": {"Al": 15.65, "N": 7.31, "O": 53.58, "Si": 11.73, "Y": 11.73}, "how_its_cells_were_made": "The learned potential PET-MAD-S 1.6 cooled 6 melts of about 100 atoms (starting temperature 3700 to 4200 K) at 81 to 93 K/ps, with its pressure corrected to DFT's, to 45% of their starting temperature, and then to 300 K in a few ps. VASP, in r²SCAN+rVV10 without spin, then relaxed each glass's atoms and volume at 0 K. Springs kept the hot anions from pairing. So fast a quench leaves more disorder than a real glass has, and the composition may really crystallise or unmix.", "cells": 6, "density": {"method": "The volume that VASP's r²SCAN+rVV10 gave after the learned potential's quench.", "known_error": "It was 4% from the measured density (root mean square) in 45 oxide glasses and dense films.", "g_per_cm3": 3.62}, "thermal_conductivity": {"method": "Calculated by the harmonic theory of Allen and Feldman, in r²SCAN+rVV10 without spin, by our plane-wave PAW DFT code. That relaxed each cell's atoms again at its volume, to 0.003 eV/Å, and found its force constants by perturbation theory, at 500 eV and Γ. They were interpolated to 4×4×4 wavevectors, with the long-ranged forces of the Born charges. A mode's diffusivity sums its couplings to the others by the heat flux, and we gave that sum's delta function a Gaussian's standard deviation of 1.3 to 1.4 meV, which is four spacings of the lower half of the modes. The modes have Bose–Einstein statistics, and the structure is frozen at every temperature. Anharmonicity, the long free paths of sound waves, any electrons' heat and a film's interfaces are left out.", "known_error": "It usually reads low, and it failed its check on films. For about 55 bulk oxide glasses at room temperature, it gave a median 0.8 of the measured value, and 0.65 to 1.1 for eight in ten. About a quarter of those were measured as diffusivities, which we multiplied by our own heat capacities. For 19 oxide and nitride films the median was 0.8 too, but that range was 0.5 to 1.6, and it predicted the changes between one laboratory's films no better than assuming none. In–Zn and In–Ga–Zn oxides read 0.45 to 0.75, and no oxide of Hf or Zr could be checked. Other temperatures are nearly unchecked, and the cold values can be much lower still, as Si₃N₄'s was at 100 K.", "numerical_tests": "In tests on three to fourteen oxide cells each, other k-points, a higher cutoff or HSE06 moved the value at 300 K by under 2%. Twice the atoms moved Al₂O₃'s by 2%, and SiO₂'s by −1 ± 8%. VASP's force constants, with our own sum, agreed within 3% in two cells.", "cautions": ["Some of these results are doubtful; see the notes after them."], "at_300_k_w_per_m_k": 0.902, "its_standard_error_over_the_cells": 0.01, "by_cell_at_300_k_w_per_m_k": {"1": 0.929, "2": 0.906, "3": 0.875, "4": 0.935, "5": 0.888, "6": 0.882}, "thermal_diffusivity_at_300_k_mm2_per_s": 0.414, "by_temperature_w_per_m_k": {"100 K": 0.432, "150 K": 0.613, "200 K": 0.742, "250 K": 0.835, "300 K": 0.902, "400 K": 0.99, "500 K": 1.04, "600 K": 1.07}, "notes_on_the_results": {"cautions": ["In cells 2 and 5, some interpolated modes away from Γ are imaginary, and are left out."]}}, "minimum_thermal_conductivity": {"method": "Cahill and Pohl's formula, for comparison, with the speeds of sound from Voigt's averages of VASP's r²SCAN+rVV10 elastic constants. For those a learned potential proposed how the ions follow a strain.", "known_error": "For about 75 oxides and nitrides, the value at 300 K was a median 1.0 times the measured one, and 0.7 to 1.6 for eight in ten. Such cells' Young's moduli average about a fifth under the measured ones, so the speeds are probably a tenth low.", "longitudinal_and_transverse_speeds_km_per_s": [6.47, 3.43], "at_300_k_w_per_m_k": 1.1, "at_high_temperature_w_per_m_k": 1.4}, "thermodynamics": {"method": "Our harmonic sums over the same r²SCAN+rVV10 modes of our DFT code, at constant volume.", "known_error": "They weren't checked against measurements. They leave out anharmonicity, expansion, the glass transition and the configurational entropy.", "heat_capacity_j_per_g_k": {"100 K": 0.215, "150 K": 0.343, "200 K": 0.449, "250 K": 0.535, "300 K": 0.603, "400 K": 0.699, "500 K": 0.759, "600 K": 0.797}, "vibrational_entropy_at_300_k_j_per_k_and_mole_of_atoms": 15.7, "zero_point_energy_mev_per_atom": 87.2}, "vibrations": {"method": "Our sums over the same harmonic r²SCAN+rVV10 modes and Allen–Feldman diffusivities of our DFT code, with the cells pooled. A participation ratio is 1 where all atoms share a mode's energy equally.", "known_error": "They weren't checked against measurements. In four cells of various glasses, VASP's wavenumbers agreed within about 5 cm⁻¹ (root mean square). So small a cell describes the lowest band poorly, and overstates a localised mode's participation ratio.", "columns": ["per cent of the modes", "their mean diffusivity in mm²/s", "per cent of the conductivity at 300 K", "their mean participation ratio at Γ", "per cent of the infrared intensity at Γ, by the Born charges of every cell"], "by_wavenumber_per_cm": {"0 to 100": [5.2, 0.829, 15.6, 0.19, 0.7], "100 to 200": [14.4, 0.55, 27.5, 0.34, 3.7], "200 to 300": [15.2, 0.439, 21.5, 0.45, 6.5], "300 to 400": [13.3, 0.361, 13.9, 0.44, 8.3], "400 to 500": [12.1, 0.319, 9.7, 0.4, 11.1], "500 to 600": [9.6, 0.272, 5.5, 0.35, 11.1], "600 to 700": [7.2, 0.227, 2.8, 0.27, 10.1], "700 to 800": [6.1, 0.154, 1.3, 0.17, 10.8], "800 to 900": [6.5, 0.149, 1.0, 0.13, 14.9], "900 to 1000": [6.2, 0.171, 0.9, 0.14, 13.0], "1000 to 1100": [3.5, 0.169, 0.4, 0.08, 7.5], "1100 to 1200": [0.8, 0.108, 0.0, 0.03, 2.1], "1200 to 1300": [0.1, 0.039, 0.0, 0.02, 0.2]}}, "dielectric_response": {"method": "Perturbation theory in r²SCAN+rVV10 by our DFT code, on a shifted 2×2×2 mesh, with the ions' part from the harmonic modes at Γ. One soft mode can dominate that part in a cell, so these are medians over every cell.", "known_error": "These weren't themselves checked against measurements. In 356 oxide cells both constants were a median 2% above those of a method in VASP, whose static constant erred by about 25% against measured oxides. That one was 1.6 to 1.8 times too high for five of nine films with much La or Zr, and only 0.4 to 0.6 of the four highest measured constants, those of Nb₂O₅, SrTa₂O₆, LaLuO₃ and a bismuth borate.", "electronic_dielectric_constant": 3.17, "static_dielectric_constant": 10.5, "mean_born_charges_e": {"Al": 2.71, "N": -2.26, "O": -1.97, "Si": 3.14, "Y": 3.64}}, "run_times": ["r²SCAN+rVV10 relaxation, perturbation theory with a field and Allen–Feldman sums in our DFT code, 6 runs (97 to 102 atoms): 406 to 478 s each on 16 vCPUs (AMD EPYC)."]}